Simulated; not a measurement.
{"formula": "K2Cd(SeO3)2", "space_group": "R-3m", "property": "point defect", "of": {"defect": "O vacancy"}, "method": {"name": "HSE06 supercell at one k-point, with the atoms held where r²SCAN left them after a search in PBEsol, and corrected for its size", "program": "VASP 6.6.1, with our DFT code for the band gap and the permittivities, and pydefect 0.10.1 for the correction", "known_error": "Seven anion vacancies' levels were 0.5 eV from measured ones on average."}, "notes": ["Charges from +2 to −2 were calculated, in a supercell of 66 atoms whose images lie 10.7 Å apart. There, at one mean-value k-point, away from Γ, VASP relaxed ten defect structures with PBEsol, and then, with r²SCAN, the best at each charge that the defect held. A relaxation stops, often at its first step in the second functional, once it is predicted to gain under 4 meV more in the first or 8 meV in the second, and that gain is counted. One that runs out of steps may have up to 50 meV left. The size correction (after Kumagai and Oba) uses a static permittivity of 5.0 to 10.4 by axis.", "Only the nearest neighbours are listed, so longer bonds may be left out.", "The remaining notes are on the crystal's structure and ground state.", "The gap in r²SCAN is typically 20 to 30% too narrow, by our tests."], "caution": "Some of these results are doubtful; see the notes after them.", "values": {"host_band_gap_eV": 5.47, "stable_charges": null, "transition_levels": [{"charges": "+1/0", "above_valence_band_eV": 2.26, "below_conduction_band_eV": 3.21}, {"charges": "0/-2", "above_valence_band_eV": null, "below_conduction_band_eV": null}]}, "structure": {"cell": {"a": 5.699, "c": 18.914}, "sites": [["K", "6c", 0, 0, 0.196], ["Cd", "3a", 0, 0, 0], ["Se", "6c", 0, 0, 0.3762], ["O", "18h", 0.1561, 0.8439, 0.5861]], "relaxed_in": "r²SCAN", "starting_structure": "a measured one from the Crystallography Open Database"}, "ground_state": {"method": "r²SCAN", "program": "our DFT code", "energy_above_hull_meV_per_atom": 0, "magnetic_order": "none"}, "notes_on_the_results": {"notes": ["VASP then ran HSE06 on five of the defect's structures and on the perfect cell, with the atoms held. Those are the states that were stable in r²SCAN or might become so, and the hybrid hasn't tested any other charge. The valence-band top is the perfect cell's highest level, moved by r²SCAN's step from its k-point to the true top, and the gap of 5.5 eV is HSE06's by our DFT code.", "The study in r²SCAN has these doubts. At a charge of −2, but for the move of the conduction-band bottom to HSE06's, electrons are bound hardly more deeply than in the perfect crystal, if at all, and may lie on the host. So that charge isn't counted. Whether a charge more negative than 0 is stable isn't known, since that turns on an energy that this method can't give. The hybrid ran only on its structures, so a level beside a charge of −2 isn't settled here either.", "As the Fermi level rises through the gap, the defect's charge seems to go from +1 to 0, then −2. (+1/0) lies 2.26 eV above the valence-band top and 3.21 eV below the conduction-band bottom. (0/−2) isn't settled, and came out 4.53 eV above the valence-band top and 0.94 eV below the conduction-band bottom. It takes more than one electron at once (negative U), and there the charge −1 lies 0.33 eV higher.", "Counting from the valence-band top, the study from r²SCAN's energies, in the same gap, has (+2/+1) at 0.17 eV; (+1/0) at 2.24 eV; (0/−2) at 4.41 eV. Not all of that study's levels are settled.", "At a charge of +1, with one unpaired electron and 96% of the atoms' spin on one Se and two O, its nearest Se (at first 1.70 Å away) moves about 0.2 Å inwards. At a charge of 0, its nearest Se (at first 1.70 Å away) moves about 0.1 Å inwards. At a charge of −2, one O atom nearby moves 1.1 Å, and then has 2 Se at 2.10 to 2.69 Å, 1 Cd at 2.11 Å and 2 K at 2.55 to 2.80 Å, while one other O atom moves 1.0 Å.", "At a charge of +2, HSE06 leaves a force of 1.4 eV/Å, net of any in the perfect cell, on an atom of a localised state that misses being stable by 0.13 eV, so that state might gain up to some tenths of an eV by relaxing.", "HSE06 often makes so wide a gap too narrow, by a few tenths of an eV or, in the widest, by over 2 eV, so levels may lie further from one edge or both than is given, and one just inside the true gap may be missed."]}, "run_times": {"this_property": ["Our DFT code, r²SCAN single point (11 atoms, 4×4×4 k-mesh): 6 s on 4 vCPUs (Intel Xeon).", "Our DFT code, HSE06 single point with band energies (11 atoms, 36 k-points, bands at 3 k-points): 32 s on 16 vCPUs (Intel Xeon).", "Our DFT code, r²SCAN single point with band energies (11 atoms, 100 k-points, bands at 4 k-points): 9 s on 4 vCPUs (Intel Xeon).", "Our DFT code, r²SCAN DFPT Γ-point phonons, permittivity and Born charges with their ground state (11 atoms, 4×4×4 k-mesh, further k-points of its own for the field's response): 27 s on 16 vCPUs (Intel Xeon).", "pydefect, finite-size charge corrections, 16 runs: 2 to 3 s each on 4 vCPUs, summing to 37 s.", "Its runs, timed or not, include those on the perfect crystal, and the semilocal search for the defect's structures."]}}